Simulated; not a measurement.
{"formula": "CsPu(PO4)2", "space_group": "P-3", "property": "band gap", "method": {"name": "HSE06, without phonons or spin–orbit coupling", "program": "The DFT code, with its own PAW data", "known_error": "We have no test on such magnets, and in our tests on four magnetic dioxides of actinides HSE06 missed the measured gap by 0.3 eV on average."}, "notes": ["Spin–orbit coupling, which is left out, splits a partly filled f shell, and may change this gap markedly.", "The remaining notes are on the crystal's structure and ground state.", "A partly filled 5f shell has several states in r²SCAN, and a calculation can end in one that is up to 0.1 eV per atom above the lowest, with another gap and another ranking of the magnetic orders.", "r²SCAN puts the filled 5f levels of plutonium too high and the empty ones too low, so the real gap may be much wider than r²SCAN's, as it was by 1.5 to 2 eV in our tests of three dioxides.", "r²SCAN can choose the wrong magnetic order, or give one to a crystal that really has none."], "caution": "The crystal's structure or ground state is in some doubt; see the notes after the results.", "structure": {"cell": {"a": 5.117, "c": 9.217}, "sites": [["Cs", "1a", 0, 0, 0], ["Pu", "1b", 0, 0, 0.5], ["P", "2d", "1/3", "2/3", 0.2954], ["O", "2d", "1/3", "2/3", 0.1346], ["O", "6g", 0.0746, 0.3649, 0.36]], "relaxed_in": "r²SCAN", "starting_structure": "a calculated one from the Alexandria database"}, "values": {"band_gap_eV": 2.18, "gap_type": null, "least_direct_gap_eV": null, "band_gap_with_spin_orbit_eV": null}, "ground_state": {"method": "r²SCAN", "program": "dft", "energy_above_hull_meV_per_atom": 38, "band_gap_eV": 0.95, "band_gap_with_spin_orbit_eV": 0.96, "magnetic_order": "ferromagnetic", "kind_of_order_is_decided_in_this_method": false}, "notes_on_the_results": {"notes": ["By itself the majority spin has a gap of 2.18 eV, and the minority spin one of 3.53.", "The band edges were sought over the whole zone, but the least direct gap wasn't.", "HSE06's state is the lowest that the DFT code found in a search among other orbitals, spin states and valences, in the ground state's cell and magnetic order.", "It lies 52 meV per atom below the state that HSE06 reaches without a search, which has no gap.", "The search can miss a lower state, and doesn't try orders of the charges or orbitals that need a larger cell.", "The gap is from a k-mesh of 48 points, and changes by under 1% on one of 144.", "HSE06 with spin–orbit coupling isn't set up here for magnets. The change that the coupling makes in r²SCAN would leave a gap of 2.19 eV, but what it does to this partly filled shell there needn't hold in HSE06.", "The remaining notes are on the crystal's structure and ground state.", "The ground state's moments on plutonium are the spins alone, without the orbital moments that spin–orbit coupling brings. The real moments on plutonium, and their order, may be quite different, or they may vanish."]}, "run_times": {"this_property": ["HSE06 single point (12 atoms, 48 k-points, spin-polarised): 70 s on 16 vCPUs (Intel Xeon).", "HSE06 search for a lower state of the electrons (12 atoms, 48 k-points, spin-polarised): 15 min on 16 vCPUs (Intel Xeon).", "HSE06 single point with a search for the band edges (12 atoms, 48 k-points, spin-polarised): 34 s on 16 vCPUs (Intel Xeon).", "HSE06 single point with a search for the band edges, on a denser k-mesh (12 atoms, 144 k-points, spin-polarised): 96 s on 16 vCPUs (Intel Xeon).", "Together these used 4.8 vCPU-hours."]}}